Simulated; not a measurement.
{"formula": "CaTa4O11", "space_group": "P6_322", "property": "the gap in a hybrid whose share of exact exchange follows the crystal's screening", "method": {"name": "a dielectric-dependent hybrid, starting from the crystal as relaxed in r²SCAN", "program": "dft", "run_in": "DD-r²SCANH with spin–orbit coupling", "in_general": "DD-r²SCANH is r²SCAN with a share 1/ε∞ of exact exchange at every range. Elements beyond Ni bring spin–orbit coupling, except beside some lanthanides. Zero-point motion, narrowing wide gaps by up to 1 eV, is omitted. Allowing for both, over 39 solids (Riemelmoser et al., 2026, Nat. Commun. 17, 8323) its mean error was 0.1 eV for gaps under 4.5 eV and 0.4 above. HSE06 rivals it only below 2 eV. The DFT code gives the permittivity and the levels, and our own scripts find the band edges among them.", "caveats": ["This hybrid has no fitted number, but its authors chose r²SCAN as its base by agreement with measured band gaps, and this crystal may have been among those compared."]}, "notes": ["The DFT code calculated the crystal as relaxed in r²SCAN, with no atom moved, in the dielectric-dependent hybrid DD-r²SCANH, which here is r²SCAN with 21.1% exact exchange at every range."], "structure": {"cell": {"a": 6.222, "c": 12.287}, "sites": [["Ca", "2c", "1/3", "2/3", 0.25], ["Ta", "2d", "1/3", "2/3", 0.75], ["Ta", "6g", 0.6414, 0, 0], ["O", "4f", "1/3", "2/3", 0.034], ["O", "6g", 0.2457, 0, 0], ["O", "12i", 0.0545, 0.4343, 0.6557]], "relaxed_in": "r²SCAN", "starting_structure": "a measured one from the Crystallography Open Database"}, "values": {"band_gap_by_DD-r²SCANH_in_eV": 5.66, "excess_of_the_least_direct_gap_over_the_band_gap_by_DD-r²SCANH_in_eV": 0.16, "electronic_permittivity_by_r²SCAN": 4.74}, "notes_on_the_results": {"notes": ["That share is the inverse of the electronic permittivity, which by perturbation theory in r²SCAN is 4.74, the mean of the principal values 4.65, 4.65 and 4.90.", "Band gap in DD-r²SCANH, with spin–orbit coupling: 5.66 eV, indirect, from A to a point near k = (0.33, 0.33, 0.17). The least direct gap is 5.82 eV, at a point near k = (0, 0, 0.25). Without the coupling the band gap is 5.87 eV. Here k is in the reciprocal axes of the conventional cell."]}, "run_times": {"this_calculation": ["r²SCAN DFPT permittivity and Born charges with their ground state (32 atoms, 32 k-points, further k-points of its own for the field's response): 24 s on 16 vCPUs (AMD EPYC).", "r²SCAN-based global hybrid single point with band energies (32 atoms, 18 k-points, bands at 4 k-points): 2.6 min on 16 vCPUs (AMD EPYC).", "r²SCAN-based global hybrid+SOC single point with band energies (32 atoms, 18 k-points, bands at 3 k-points): 6.8 min on 16 vCPUs (AMD EPYC).", "Together these used 2.6 vCPU-hours."]}}